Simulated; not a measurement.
{"subject": "A step of wet etching: the Si–Ge bond of Si(OH)₃–Ge(GeH₃)₃, attacked in water by water, with 3 further water molecules", "context": "The cluster is a free molecule that stands for one site of SiGe, with no lattice to hold it. The etchant is met in rinses and every aqueous bath. Clusters and etchants are crossed systematically, so this needn't be a workable etch, and one step's rate isn't a film's etch rate.", "cluster_smiles": "O[Si:1](O)(O)[Ge:2]([GeH3])([GeH3])[GeH3]", "etchant_smiles": "[OH2:3]", "numbered_atoms": "1 is the centre, 2 leaves it, and 3 or an atom like it attacks. Protons on N, O, S and halogens are free to move, so the names are of the starting forms.", "total_charge": 0, "method": {"search": "A learned potential (OrbMol-v2), with a correction for the solvent that we fitted to DFT, searched at random for the complexes, intermediates and saddles, with protons passing directly or by way of the other molecules. It kept only paths on which the named etchant breaks the named bond, though a water may bind the centre too, and which leave the cluster's other bonds whole. So an attack by another of the molecules, on another bond or on a capping group may be faster. Most of that search ran on a quicker network that we taught to copy the potential, which then refined the lowest. All structures are closed shells, so no path by way of radicals, or of the solid's own electrons and holes, was searched.", "structures_and_vibrations": "B3LYP-D4 in PySCF, in a C-PCM continuum of water with SMD's radii (but at least 2 Å for metals), then converged the lowest candidates, followed each saddle downhill to both its ends by relaxations in short steps, and gave the vibrations, by differences of its forces. Its basis is def2-SVP on H to F, and def2-TZVP on heavier atoms without the main groups' f functions, with diffuse functions on N, chalcogens and halogens. Every structure, vibration and energy here is from DFT or beyond. ", "energies": "Final energies are single points by PySCF, in the def2-TZVPD basis with density fitting, in SMD's continuum of water at 25 °C, with SMD18's radii for Br and I and at least 2 Å for each metal. Elements past Kr have def2's scalar-relativistic core potentials, and there is no other relativity, no spin–orbit coupling and no counterpoise correction. The second continuum is C-PCM, with 1.2 times the van der Waals radii (1.32 Å for H, and at least 2.4 Å for metals) and no surface tensions. The values in a vacuum are on the same structures. There most ions with two or more negative charges don't bind their last electrons, which only the basis holds in.", "charges_and_bond_orders": "Charges, Wiberg's bond orders (both in intrinsic atomic orbitals) and frontier levels are ωB97M-V's in SMD. Atoms are numbered by their lines in that point's own structure, and angles are in degrees.", "free_energies": "A free energy adds to each method's energy the zero-point and thermal terms of a rigid rotor and harmonic oscillator, with Grimme's free-rotor entropy for soft modes, at 1 mol/L. Each state is the lowest arrangement that was found for it, with no symmetry number or entropy of conformers, so values are for one bond. Changes of conformer and of hydrogen bonds, the moves of protons away from an intermediate's centre or within the reactants' and products' complexes, and a metal's uptake of water are all taken to be fast.", "barriers_and_rates": "The barrier is the largest rise in free energy along the path, from the separate reactants, their complex, or any intermediate that is reached before that rise's top. B3LYP-D4, with estimated thermal terms, judges which minima off the path are so reached. But where such a minimum seemed deep enough to raise the barrier, and its way in lay within about 30 kJ/mol of that top, ωB97M-V at 25 °C settles it for all methods. Every method's barrier is along the path that is lowest by ωB97M-V, which needn't be its own lowest. Rates are Eyring's, with no tunnelling or recrossing. The continuum is that of pure water at 25 °C at every temperature, which is a rough stand-in for a hot or concentrated bath, and its own entropy is counted in the energy. Bringing molecules together costs a gas's entropy here, so a barrier from the separate reactants probably grows too fast with temperature, by roughly 15 kJ/mol in 100 K, and these rates give no reliable activation energy."}, "known_errors": "These calculations missed their check against measurements, in every method. On 31 measured rates of molecules in water, ωB97M-V's barriers are 13 kJ/mol (17%) off on average, which is over a hundredfold in rate. It orders 49 of 53 clearly different pairs of molecules' rates rightly, but its differences are about as far off as the measured ones are large. Against 19 etch rates of Si, Ge and their compounds, each taken as one site's barrier, it's 27 kJ/mol (30%) off, and orders only 16 of 21 clear pairs rightly, so it doesn't predict selectivities. Its 22 activation energies are 30 kJ/mol (51%) too low on average. No molecule tested an oxidation, fluoride's attack on Si, or any bond of Si or Ge but Si–O, and nothing tested HfO₂, ZrO₂, a low-k film or any III–V compound but AlN. For bonds of Ge, ωB97M-V rightly makes SiGe slower than Si in TMAH, but with a barrier 40 kJ/mol (46%) too high. That of Ge in H₂O₂ is 57 (83%) too high, which wrongly makes it slower than Si there, though it really etches far faster. In our own tests, three new searches in place of the one, with an earlier and less thorough way of following them up, moved 102 barriers by 4 kJ/mol (6%) on average, 13 of them by over 10, and by at most 26. Converging and vibrating the structures again in a triple-zeta basis on every atom moved 21 smaller cases' barriers by 1.2 kJ/mol (1.4%) on average, and by at most 4. The forces leave out the grid's response. Adding it, on a finer grid, moved 34 structures' free energies by 0.3 kJ/mol on average (0.4% of a typical barrier), and by at most 3.", "separate_reactants": {"about": "The zero of every level is the cluster alone at 1 mol/L, and the etchant together with its waters at 13.8 mol/L, which is pure water's 55.3 shared among such clusters, each in the continuum.", "cluster": {"centre": "Si2", "centre's_charge": 1.62, "centre's_neighbours": [{"atoms": "Si2–Ge5", "group": "Ge(Ge)(Ge)(Ge), which leaves", "length_ang": 2.38, "bond_order": 0.87, "charge": -0.26}, {"atoms": "Si2–O1", "group": "OH", "length_ang": 1.649, "bond_order": 0.74, "charge": -0.91, "hydrogen_bonds_accepted": 0, "angle_from_the_leaving_atom": 113}, {"atoms": "Si2–O3", "group": "OH", "length_ang": 1.649, "bond_order": 0.74, "charge": -0.91, "hydrogen_bonds_accepted": 0, "angle_from_the_leaving_atom": 112}, {"atoms": "Si2–O4", "group": "OH", "length_ang": 1.649, "bond_order": 0.74, "charge": -0.91, "hydrogen_bonds_accepted": 0, "angle_from_the_leaving_atom": 112}], "highest_filled_eV": -9.22, "lowest_empty_eV": 0.822}, "etchant_with_its_waters": {"molecules": "4 H₂O", "highest_filled_eV": -11.552}}, "mechanism": "associative: the centre takes a new group, and the bond breaks afterwards", "lowest_path_found": [{"point": "the reactants' complex", "molecules": "Ge₄SiH₁₂O₃ + 4 H₂O", "free_energy_at_25_C_kJ_per_mol": {"ωB97M-V": 0.7, "PBE0-D3(BJ)": -1.7, "r²SCAN-D4": -2.3, "LC-ωPBE-D3(BJ)": 0.9, "ωB97M-V in C-PCM": 9.9}, "energy_without_thermal_terms_by_ωB97M-V_kJ_per_mol": -54.7, "centre": "Si2", "centre's_charge": 1.62, "centre's_neighbours": [{"atoms": "Si2–Ge5", "group": "Ge(Ge)(Ge)(Ge), which leaves", "length_ang": 2.391, "bond_order": 0.84, "charge": -0.27}, {"atoms": "Si2–O1", "group": "OH", "length_ang": 1.637, "bond_order": 0.78, "charge": -0.93, "hydrogen_bonds_accepted": 0, "angle_from_the_leaving_atom": 112}, {"atoms": "Si2–O3", "group": "OH", "length_ang": 1.643, "bond_order": 0.77, "charge": -0.93, "hydrogen_bonds_accepted": 0, "angle_from_the_leaving_atom": 112}, {"atoms": "Si2–O4", "group": "OH", "length_ang": 1.659, "bond_order": 0.71, "charge": -0.91, "hydrogen_bonds_accepted": 1, "angle_from_the_leaving_atom": 109}], "imaginary_modes_counted_as_real_per_cm": ["9i"]}, {"point": "saddle 1", "what": "Between the two ends of its descents, Si2–O9 forms.", "unstable_mode_per_cm": "104i", "that_mode_mostly_changes": ["Si2–O9"], "free_energy_at_25_C_kJ_per_mol": {"ωB97M-V": 51.1, "PBE0-D3(BJ)": 55.6, "r²SCAN-D4": 53.5, "LC-ωPBE-D3(BJ)": 54.5, "ωB97M-V in C-PCM": 62.6}, "energy_without_thermal_terms_by_ωB97M-V_kJ_per_mol": -10.1, "centre": "Si2", "centre's_charge": 1.57, "centre's_neighbours": [{"atoms": "Si2–Ge5", "group": "Ge(Ge)(Ge)(Ge), which leaves", "length_ang": 2.387, "bond_order": 0.86, "charge": -0.22}, {"atoms": "Si2–O1", "group": "OH", "length_ang": 1.677, "bond_order": 0.7, "charge": -0.88, "hydrogen_bonds_accepted": 1, "angle_from_the_leaving_atom": 115}, {"atoms": "Si2–O3", "group": "OH", "length_ang": 1.701, "bond_order": 0.67, "charge": -0.93, "hydrogen_bonds_accepted": 0, "angle_from_the_leaving_atom": 99}, {"atoms": "Si2–O4", "group": "OH", "length_ang": 1.671, "bond_order": 0.71, "charge": -0.87, "hydrogen_bonds_accepted": 1, "angle_from_the_leaving_atom": 121}, {"atoms": "Si2–O9", "group": "OH₂", "length_ang": 2.258, "bond_order": 0.22, "charge": -0.74, "hydrogen_bonds_accepted": 0, "angle_from_the_leaving_atom": 88}], "other_imaginary_modes_counted_as_real_per_cm": ["78i", "49i"]}, {"point": "intermediate 1", "what": "an adduct", "molecules": "Ge₄SiH₁₄O₄ + 3 H₂O", "free_energy_at_25_C_kJ_per_mol": {"ωB97M-V": 45.9, "PBE0-D3(BJ)": 48.4, "r²SCAN-D4": 46.1, "LC-ωPBE-D3(BJ)": 47.3, "ωB97M-V in C-PCM": 61.0}, "energy_without_thermal_terms_by_ωB97M-V_kJ_per_mol": -15.1, "centre": "Si2", "centre's_charge": 1.59, "centre's_neighbours": [{"atoms": "Si2–Ge5", "group": "Ge(Ge)(Ge)(Ge), which leaves", "length_ang": 2.407, "bond_order": 0.82, "charge": -0.24}, {"atoms": "Si2–O1", "group": "OH₂", "length_ang": 1.996, "bond_order": 0.34, "charge": -0.72, "hydrogen_bonds_accepted": 0, "angle_from_the_leaving_atom": 91}, {"atoms": "Si2–O3", "group": "OH", "length_ang": 1.69, "bond_order": 0.68, "charge": -0.88, "hydrogen_bonds_accepted": 1, "angle_from_the_leaving_atom": 118}, {"atoms": "Si2–O4", "group": "OH", "length_ang": 1.674, "bond_order": 0.72, "charge": -0.91, "hydrogen_bonds_accepted": 0, "angle_from_the_leaving_atom": 119}, {"atoms": "Si2–O11", "group": "OH", "length_ang": 1.733, "bond_order": 0.62, "charge": -0.94, "hydrogen_bonds_accepted": 0, "angle_from_the_leaving_atom": 96}], "imaginary_modes_counted_as_real_per_cm": ["36i"]}, {"point": "saddle 2", "what": "Between the two ends of its descents, Si2–Ge5 breaks.", "unstable_mode_per_cm": "75i", "that_mode_mostly_changes": ["Si2–Ge5"], "free_energy_at_25_C_kJ_per_mol": {"ωB97M-V": 59.9, "PBE0-D3(BJ)": 61.8, "r²SCAN-D4": 54.8, "LC-ωPBE-D3(BJ)": 78.6, "ωB97M-V in C-PCM": 59.1}, "energy_without_thermal_terms_by_ωB97M-V_kJ_per_mol": 22.4, "centre": "Si2", "centre's_charge": 1.83, "centre's_neighbours": [{"atoms": "Si2–Ge5", "group": "Ge(Ge)(Ge)(Ge), which leaves", "length_ang": 3.026, "bond_order": 0.3, "charge": -0.41}, {"atoms": "Si2–O1", "group": "OH", "length_ang": 1.625, "bond_order": 0.79, "charge": -0.92, "hydrogen_bonds_accepted": 0, "angle_from_the_leaving_atom": 88}, {"atoms": "Si2–O3", "group": "OH", "length_ang": 1.646, "bond_order": 0.75, "charge": -0.9, "hydrogen_bonds_accepted": 0, "angle_from_the_leaving_atom": 83}, {"atoms": "Si2–O4", "group": "OH", "length_ang": 1.649, "bond_order": 0.74, "charge": -0.91, "hydrogen_bonds_accepted": 0, "angle_from_the_leaving_atom": 86}, {"atoms": "Si2–O9", "group": "OH₂", "length_ang": 1.758, "bond_order": 0.51, "charge": -0.72, "hydrogen_bonds_accepted": 0, "angle_from_the_leaving_atom": 176}], "other_imaginary_modes_counted_as_real_per_cm": ["28i"]}, {"point": "intermediate 2", "what": "an intermediate with the bond broken and a new group on the centre", "molecules": "SiH₅O₄⁺ + Ge₄H₉⁻ + 3 H₂O", "free_energy_at_25_C_kJ_per_mol": {"ωB97M-V": 41.0, "PBE0-D3(BJ)": 37.3, "r²SCAN-D4": 28.9, "LC-ωPBE-D3(BJ)": 61.6, "ωB97M-V in C-PCM": 47.2}, "energy_without_thermal_terms_by_ωB97M-V_kJ_per_mol": 0.3, "centre": "Si2", "centre's_charge": 1.97, "centre's_neighbours": [{"atoms": "Si2–Ge5", "group": "Ge(Ge)(Ge)(Ge), which leaves", "length_ang": 4.171, "bond_order": 0, "charge": -0.46}, {"atoms": "Si2–O1", "group": "OH", "length_ang": 1.612, "bond_order": 0.81, "charge": -0.94, "hydrogen_bonds_accepted": 0, "angle_from_the_leaving_atom": 93}, {"atoms": "Si2–O3", "group": "OH", "length_ang": 1.621, "bond_order": 0.78, "charge": -0.91, "hydrogen_bonds_accepted": 0, "angle_from_the_leaving_atom": 152}, {"atoms": "Si2–O4", "group": "OH", "length_ang": 1.621, "bond_order": 0.79, "charge": -0.91, "hydrogen_bonds_accepted": 0, "angle_from_the_leaving_atom": 50}, {"atoms": "Si2–O11", "group": "OH₂", "length_ang": 1.693, "bond_order": 0.58, "charge": -0.76, "hydrogen_bonds_accepted": 0, "angle_from_the_leaving_atom": 74}]}, {"point": "saddle 3", "what": "Between the two ends of its descents, H29 moves from O11 to O12.", "unstable_mode_per_cm": "63i", "that_mode_mostly_changes": ["O11–H29"], "free_energy_at_25_C_kJ_per_mol": {"ωB97M-V": 61.0, "PBE0-D3(BJ)": 59.7, "r²SCAN-D4": 51.1, "LC-ωPBE-D3(BJ)": 85.1, "ωB97M-V in C-PCM": 68.3}, "energy_without_thermal_terms_by_ωB97M-V_kJ_per_mol": 9.3, "centre": "Si2", "centre's_charge": 1.94, "centre's_neighbours": [{"atoms": "Si2–Ge5", "group": "Ge(Ge)(Ge)(Ge), which leaves", "length_ang": 4.091, "bond_order": 0, "charge": -0.45}, {"atoms": "Si2–O1", "group": "OH", "length_ang": 1.635, "bond_order": 0.75, "charge": -0.93, "hydrogen_bonds_accepted": 1, "angle_from_the_leaving_atom": 82}, {"atoms": "Si2–O3", "group": "OH", "length_ang": 1.631, "bond_order": 0.77, "charge": -0.91, "hydrogen_bonds_accepted": 0, "angle_from_the_leaving_atom": 157}, {"atoms": "Si2–O4", "group": "OH", "length_ang": 1.628, "bond_order": 0.77, "charge": -0.91, "hydrogen_bonds_accepted": 0, "angle_from_the_leaving_atom": 54}, {"atoms": "Si2–O11", "group": "OH", "length_ang": 1.653, "bond_order": 0.69, "charge": -0.87, "hydrogen_bonds_accepted": 1, "angle_from_the_leaving_atom": 79}], "other_changing_bonds": [{"atoms": "O11–H29", "length_ang": 1.449, "bond_order": 0.22}, {"atoms": "O12–H29", "length_ang": 1.059, "bond_order": 0.59}]}, {"point": "intermediate 3", "what": "an intermediate with the bond broken and a new group on the centre", "molecules": "SiH₄O₄ + Ge₄H₉⁻ + H₃O⁺ + 2 H₂O", "free_energy_at_25_C_kJ_per_mol": {"ωB97M-V": 33.3, "PBE0-D3(BJ)": 29.3, "r²SCAN-D4": 22.1, "LC-ωPBE-D3(BJ)": 56.0, "ωB97M-V in C-PCM": 43.7}, "energy_without_thermal_terms_by_ωB97M-V_kJ_per_mol": -22.0, "centre": "Si2", "centre's_charge": 1.95, "centre's_neighbours": [{"atoms": "Si2–Ge5", "group": "Ge(Ge)(Ge)(Ge), which leaves", "length_ang": 4.192, "bond_order": 0, "charge": -0.45}, {"atoms": "Si2–O1", "group": "OH", "length_ang": 1.632, "bond_order": 0.76, "charge": -0.91, "hydrogen_bonds_accepted": 0, "angle_from_the_leaving_atom": 53}, {"atoms": "Si2–O3", "group": "OH", "length_ang": 1.629, "bond_order": 0.76, "charge": -0.93, "hydrogen_bonds_accepted": 0, "angle_from_the_leaving_atom": 99}, {"atoms": "Si2–O4", "group": "OH", "length_ang": 1.631, "bond_order": 0.76, "charge": -0.91, "hydrogen_bonds_accepted": 0, "angle_from_the_leaving_atom": 150}, {"atoms": "Si2–O10", "group": "OH", "length_ang": 1.652, "bond_order": 0.7, "charge": -0.87, "hydrogen_bonds_accepted": 1, "angle_from_the_leaving_atom": 68}], "imaginary_modes_counted_as_real_per_cm": ["43i", "26i"]}, {"point": "saddle 4", "what": "Between the two ends of its descents, H32 moves from O12 to Ge5.", "unstable_mode_per_cm": "1112i", "that_mode_mostly_changes": ["O12–H32", "Ge5–H32"], "free_energy_at_25_C_kJ_per_mol": {"ωB97M-V": 37.4, "PBE0-D3(BJ)": 34.8, "r²SCAN-D4": 20.8, "LC-ωPBE-D3(BJ)": 54.4, "ωB97M-V in C-PCM": 37.5}, "energy_without_thermal_terms_by_ωB97M-V_kJ_per_mol": -7.4, "centre": "Si2", "centre's_charge": 1.96, "centre's_neighbours": [{"atoms": "Si2–Ge5", "group": "Ge(Ge)(Ge)(Ge), which leaves", "length_ang": 4.66, "bond_order": 0, "charge": -0.31}, {"atoms": "Si2–O1", "group": "OH", "length_ang": 1.651, "bond_order": 0.71, "charge": -0.88, "hydrogen_bonds_accepted": 1, "angle_from_the_leaving_atom": 59}, {"atoms": "Si2–O3", "group": "OH", "length_ang": 1.62, "bond_order": 0.78, "charge": -0.93, "hydrogen_bonds_accepted": 0, "angle_from_the_leaving_atom": 113}, {"atoms": "Si2–O4", "group": "OH", "length_ang": 1.629, "bond_order": 0.77, "charge": -0.91, "hydrogen_bonds_accepted": 0, "angle_from_the_leaving_atom": 136}, {"atoms": "Si2–O10", "group": "OH", "length_ang": 1.641, "bond_order": 0.72, "charge": -0.88, "hydrogen_bonds_accepted": 1, "angle_from_the_leaving_atom": 54}], "other_changing_bonds": [{"atoms": "Ge5–H32", "length_ang": 1.892, "bond_order": 0.49}, {"atoms": "O12–H32", "length_ang": 1.223, "bond_order": 0.41}], "other_imaginary_modes_counted_as_real_per_cm": ["21i"]}, {"point": "the products' complex", "molecules": "SiH₄O₄ + Ge₄H₁₀ + 3 H₂O", "free_energy_at_25_C_kJ_per_mol": {"ωB97M-V": -79.4, "PBE0-D3(BJ)": -65.4, "r²SCAN-D4": -77.2, "LC-ωPBE-D3(BJ)": -72.8, "ωB97M-V in C-PCM": -59.8}, "energy_without_thermal_terms_by_ωB97M-V_kJ_per_mol": -123.8, "centre": "Si2", "centre's_charge": 1.94, "centre's_neighbours": [{"atoms": "Si2–Ge5", "group": "GeH(Ge)(Ge)(Ge), which leaves", "length_ang": 4.449, "bond_order": 0, "charge": 0.01}, {"atoms": "Si2–O1", "group": "OH", "length_ang": 1.641, "bond_order": 0.73, "charge": -0.91, "hydrogen_bonds_accepted": 0}, {"atoms": "Si2–O3", "group": "OH", "length_ang": 1.622, "bond_order": 0.79, "charge": -0.94, "hydrogen_bonds_accepted": 0}, {"atoms": "Si2–O4", "group": "OH", "length_ang": 1.641, "bond_order": 0.74, "charge": -0.92, "hydrogen_bonds_accepted": 0}, {"atoms": "Si2–O11", "group": "OH", "length_ang": 1.638, "bond_order": 0.73, "charge": -0.91, "hydrogen_bonds_accepted": 1}]}], "barrier": {"at_25_C_kJ_per_mol": {"ωB97M-V": 61.0, "PBE0-D3(BJ)": 63.5, "r²SCAN-D4": 57.1, "LC-ωPBE-D3(BJ)": 85.1, "ωB97M-V in C-PCM": 68.3}, "range_over_the_methods_kJ_per_mol": 28.0, "that_range_as_percent_of_ωB97M-V's_barrier": 46, "by_ωB97M-V_it_runs": "from the separate reactants to saddle 3", "its_parts_by_ωB97M-V_kJ_per_mol": {"energy_in_a_vacuum": 19.4, "the_continuum": -10.1, "zero_point_energy": 3.9, "thermal_enthalpy": -3.0, "minus_T_times_entropy": 50.8}, "the_same_rise_by_the_structures'_B3LYP-D4_kJ_per_mol": 68.6}, "rates": [{"celsius": 25, "barrier_by_ωB97M-V_kJ_per_mol": 61.0, "log10_of_the_rate_per_second_in_pure_water": {"ωB97M-V": 2.1, "PBE0-D3(BJ)": 1.7, "r²SCAN-D4": 2.8, "LC-ωPBE-D3(BJ)": -2.1, "ωB97M-V in C-PCM": 0.8}}, {"celsius": 80, "barrier_by_ωB97M-V_kJ_per_mol": 70.9, "log10_of_the_rate_per_second_in_pure_water": {"ωB97M-V": 2.4, "PBE0-D3(BJ)": 2.6, "r²SCAN-D4": 3.5, "LC-ωPBE-D3(BJ)": -1.2, "ωB97M-V in C-PCM": 1.3}}, {"celsius": 160, "barrier_by_ωB97M-V_kJ_per_mol": 85.6, "log10_of_the_rate_per_second_in_pure_water": {"ωB97M-V": 2.6, "PBE0-D3(BJ)": 2.8, "r²SCAN-D4": 3.6, "LC-ωPBE-D3(BJ)": -0.3, "ωB97M-V in C-PCM": 1.8}}], "another_path": {"mechanism": "associative: the centre takes a new group, and the bond breaks afterwards", "points": ["the reactants' complex", "saddle 1", "intermediate 1", {"point": "saddle 5", "what": "Between the two ends of its descents, Si2–Ge5 breaks and H25 moves from O9 to O11.", "unstable_mode_per_cm": "72i", "that_mode_mostly_changes": ["Si2–Ge5"], "free_energy_at_25_C_kJ_per_mol": {"ωB97M-V": 67.2, "PBE0-D3(BJ)": 64.9, "r²SCAN-D4": 57.6, "LC-ωPBE-D3(BJ)": 85.2, "ωB97M-V in C-PCM": 66.5}, "energy_without_thermal_terms_by_ωB97M-V_kJ_per_mol": 19.5, "centre": "Si2", "centre's_charge": 1.85, "centre's_neighbours": [{"atoms": "Si2–Ge5", "group": "Ge(Ge)(Ge)(Ge), which leaves", "length_ang": 3.073, "bond_order": 0.28, "charge": -0.42}, {"atoms": "Si2–O1", "group": "OH", "length_ang": 1.651, "bond_order": 0.72, "charge": -0.87, "hydrogen_bonds_accepted": 1, "angle_from_the_leaving_atom": 84}, {"atoms": "Si2–O3", "group": "OH", "length_ang": 1.64, "bond_order": 0.76, "charge": -0.9, "hydrogen_bonds_accepted": 0, "angle_from_the_leaving_atom": 85}, {"atoms": "Si2–O4", "group": "OH", "length_ang": 1.643, "bond_order": 0.76, "charge": -0.9, "hydrogen_bonds_accepted": 0, "angle_from_the_leaving_atom": 85}, {"atoms": "Si2–O9", "group": "OH₂", "length_ang": 1.731, "bond_order": 0.54, "charge": -0.74, "hydrogen_bonds_accepted": 0, "angle_from_the_leaving_atom": 178}], "other_changing_bonds": [{"atoms": "O9–H25", "length_ang": 1.053, "bond_order": 0.59}, {"atoms": "O11–H25", "length_ang": 1.451, "bond_order": 0.23}]}, "intermediate 3", "saddle 4", "the products' complex"], "barrier_at_25_C_kJ_per_mol": {"ωB97M-V": 67.2, "PBE0-D3(BJ)": 66.6, "r²SCAN-D4": 59.9, "LC-ωPBE-D3(BJ)": 85.2, "ωB97M-V in C-PCM": 66.5}}, "net_reaction": {"about": "That bond's reaction with the neutral reagent, between separate molecules in the continuum with no explicit water, each at 1 mol/L but for water, which is pure. Against eight measured equilibria, ωB97M-V's net reactions are 28 kJ/mol (109%) too favourable for the four in which HF replaces a borate's OH, and 6 (47%) off on average for the rest.", "smiles": "O + O[Si](O)(O)[Ge]([GeH3])([GeH3])[GeH3] >> O[Si](O)(O)O + [GeH3][GeH]([GeH3])[GeH3]", "free_energy_at_25_C_kJ_per_mol": {"ωB97M-V": -101.1, "PBE0-D3(BJ)": -84.3, "r²SCAN-D4": -98.6, "LC-ωPBE-D3(BJ)": -88.9, "ωB97M-V in C-PCM": -108.0}, "energy_without_thermal_terms_by_ωB97M-V_kJ_per_mol": -77.1}, "other_saddles_or_held_points": {"about": "These are the structures' own B3LYP-D4 energies, with no thermal terms, above the reactants' complex. None is on the paths above.", "list": [{"between": ["intermediate 1", "an adduct"], "is_a_saddle": true, "energy_kJ_per_mol": 76.9, "changing_bonds_ang": ["O–H 1.28", "O–H 1.15"]}, {"between": ["intermediate 3", "an adduct"], "is_a_saddle": true, "energy_kJ_per_mol": 78.2, "changing_bonds_ang": ["Si–Ge 2.78"]}]}, "starts_in_the_search": 9784, "series": ["Si(OH)₃ bound to a larger piece of Si or SiGe, in which what changes is the group that leaves", "Si(OH)₃–Ge(GeH₃)₃ with each etchant"], "structures_ang": {"the separate cluster": ["O 1.835 0.129 2.386", "Si 1.412 -0.808 1.097", "O 2.801 -1.067 0.245", "O 0.969 -2.271 1.716", "Ge -0.301 0.174 -0.233", "Ge -1.154 -1.507 -1.780", "Ge -2.092 0.957 1.225", "Ge 0.640 2.048 -1.479", "H 1.132 0.455 2.970", "H 3.161 -0.338 -0.283", "H 0.544 -2.912 1.126", "H -0.046 -1.971 -2.749", "H -1.665 -2.742 -1.006", "H -2.322 -0.942 -2.615", "H -1.541 1.952 2.269", "H -2.741 -0.223 1.979", "H -3.189 1.670 0.407", "H -0.409 2.648 -2.439", "H 1.853 1.584 -2.315", "H 1.112 3.162 -0.521"], "the reactants' complex": ["O -2.753 0.440 -0.033", "Si -1.397 -0.419 -0.355", "O -1.867 -1.988 -0.236", "O -0.916 -0.051 -1.899", "Ge 0.390 0.100 1.146", "Ge -0.496 1.102 3.186", "Ge 1.665 -1.898 1.721", "Ge 1.933 1.695 0.134", "O -2.142 3.071 0.019", "O -0.838 2.686 -2.378", "O 1.344 -1.457 -2.358", "O 0.133 -3.659 -1.121", "H -2.623 1.424 0.039", "H -1.201 -2.664 -0.508", "H -0.065 -0.491 -2.175", "H -1.623 0.239 3.795", "H 0.609 1.264 4.253", "H -1.077 2.503 2.893", "H 2.572 -1.639 2.945", "H 0.733 -3.082 2.061", "H 2.570 -2.332 0.548", "H 1.270 3.075 -0.063", "H 2.419 1.195 -1.244", "H 3.178 1.894 1.028", "H -1.633 3.068 -0.829", "H -1.477 3.183 0.717", "H -1.411 2.895 -3.131", "H -0.849 1.702 -2.313", "H 1.060 -2.296 -1.929", "H 2.015 -1.084 -1.765", "H 0.624 -4.112 -0.416", "H -0.146 -4.363 -1.729"], "saddle 1": ["O -1.734 2.249 0.162", "Si -0.346 1.576 -0.497", "O 0.771 2.825 -0.205", "O -0.189 1.601 -2.161", "Ge 0.673 -0.149 0.800", "Ge -0.179 -2.432 0.801", "Ge 3.055 -0.256 0.268", "Ge 0.521 0.673 3.100", "O -1.930 0.082 -1.094", "O 1.070 -0.637 -3.265", "O -3.157 0.245 1.477", "O -1.232 -1.996 -2.706", "H -1.589 3.118 0.567", "H 0.992 3.008 0.720", "H 0.398 2.312 -2.467", "H 0.328 -3.225 -0.424", "H 0.332 -3.160 2.065", "H -1.719 -2.493 0.809", "H 3.806 -1.145 1.285", "H 3.709 1.143 0.288", "H 3.297 -0.864 -1.134", "H 1.508 -0.056 4.039", "H 0.837 2.186 3.161", "H -0.903 0.472 3.668", "H -2.410 -0.223 -0.299", "H 0.666 0.181 -2.897", "H 1.799 -0.842 -2.658", "H -1.053 -2.821 -2.228", "H -2.580 -0.089 2.182", "H -2.734 1.086 1.198", "H -1.670 -0.726 -1.608", "H -0.339 -1.641 -2.945"], "intermediate 1": ["O 0.792 -1.818 -0.875", "Si 1.169 -1.004 0.907", "O 2.651 -0.626 0.189", "O 0.829 -2.561 1.418", "Ge -0.640 0.556 0.610", "Ge 0.025 2.779 1.384", "Ge -1.637 0.941 -1.586", "Ge -2.453 -0.189 2.069", "O 1.337 -0.428 -3.086", "O -1.685 -2.877 -0.878", "O 1.575 -0.485 2.510", "O 2.519 1.525 -1.587", "H -0.121 -2.214 -0.927", "H 3.300 -0.312 0.839", "H 0.867 -2.645 2.383", "H 0.866 3.503 0.305", "H 0.894 2.698 2.662", "H -1.190 3.681 1.699", "H -0.741 1.846 -2.463", "H -2.992 1.670 -1.421", "H -1.910 -0.353 -2.383", "H -2.987 -1.573 1.626", "H -3.652 0.787 2.055", "H -1.982 -0.333 3.534", "H 0.552 -0.139 -3.576", "H 0.937 -1.273 -1.702", "H -2.202 -2.372 -1.527", "H -2.073 -2.629 -0.022", "H 1.713 0.393 -2.683", "H 1.729 0.463 2.630", "H 2.610 0.822 -0.904", "H 1.902 2.166 -1.199"], "saddle 2": ["O -1.088 -1.300 0.854", "Si 0.301 -1.284 0.010", "O 1.744 -1.075 0.774", "O 0.239 -1.117 -1.629", "Ge 0.209 1.739 0.099", "Ge 2.350 2.913 -0.308", "Ge -0.240 2.656 2.347", "Ge -1.273 3.221 -1.205", "O 0.475 -3.033 0.009", "O 2.612 -4.142 -0.865", "O -1.517 -4.536 -0.563", "O -3.129 0.457 0.787", "H -3.009 1.264 0.258", "H 2.062 -0.164 0.855", "H 0.155 -0.204 -1.943", "H 2.827 2.789 -1.784", "H 3.512 2.311 0.534", "H 2.385 4.439 -0.002", "H -1.658 2.302 2.875", "H 0.738 2.082 3.412", "H -0.130 4.202 2.495", "H -1.164 4.745 -0.915", "H -1.076 3.076 -2.740", "H -2.776 2.880 -0.967", "H 1.335 -3.462 -0.343", "H 2.911 -3.743 -1.699", "H 3.355 -4.023 -0.251", "H -1.754 -0.568 0.793", "H -2.099 -4.664 0.205", "H -2.087 -4.142 -1.244", "H -0.331 -3.620 -0.220", "H -3.879 0.003 0.371"], "intermediate 2": ["O 1.685 0.688 -2.771", "Si 1.917 -0.665 -1.927", "O 3.148 -1.560 -2.486", "O 0.655 -1.677 -1.842", "Ge -1.686 -0.259 0.134", "Ge -3.854 -1.282 0.770", "Ge -0.490 -0.881 2.219", "Ge -2.244 2.021 0.942", "O -0.763 1.689 -2.650", "O 3.045 -1.699 1.453", "O 2.322 -0.147 -0.366", "O 1.686 2.073 0.523", "H 0.773 1.105 -2.781", "H 4.005 -1.148 -2.671", "H -0.150 -1.325 -1.379", "H -4.377 -0.960 2.202", "H -3.824 -2.837 0.703", "H -5.018 -0.873 -0.179", "H 0.650 0.110 2.592", "H -1.344 -1.002 3.517", "H 0.233 -2.262 2.110", "H -0.980 2.939 0.989", "H -2.857 2.154 2.369", "H -3.226 2.788 0.011", "H -1.293 1.506 -3.442", "H -1.147 1.111 -1.954", "H 2.253 -2.114 1.840", "H 3.580 -2.433 1.107", "H 2.037 0.811 0.012", "H 2.624 -0.807 0.397", "H 1.918 2.775 -0.107", "H 0.724 2.162 0.665"], "saddle 3": ["O 1.538 1.060 -2.240", "Si 1.972 -0.424 -1.707", "O 3.202 -1.089 -2.547", "O 0.784 -1.529 -1.830", "Ge -1.689 -0.253 0.111", "Ge -3.898 -1.146 0.801", "Ge -0.485 -0.969 2.165", "Ge -2.073 2.040 0.982", "O -1.008 1.283 -2.970", "O 3.068 -2.028 1.497", "O 2.413 -0.107 -0.147", "O 1.677 2.214 0.276", "H 0.616 1.172 -2.613", "H 4.059 -0.638 -2.573", "H -0.065 -1.275 -1.390", "H -4.361 -0.809 2.250", "H -3.966 -2.700 0.716", "H -5.062 -0.658 -0.111", "H 0.697 -0.028 2.536", "H -1.325 -1.075 3.474", "H 0.175 -2.376 2.023", "H -0.726 2.804 1.230", "H -2.807 2.191 2.348", "H -2.840 2.979 0.007", "H -1.247 0.780 -3.765", "H -1.361 0.752 -2.222", "H 2.227 -2.393 1.825", "H 3.501 -2.768 1.042", "H 1.994 1.203 0.310", "H 2.683 -0.844 0.486", "H 1.504 2.325 -0.692", "H 0.804 2.308 0.729"], "intermediate 3": ["O -1.905 1.275 -1.772", "Si -2.209 2.001 -0.342", "O -1.183 3.213 0.024", "O -3.716 2.599 -0.514", "Ge 0.607 -1.007 -1.112", "Ge -1.436 -2.413 -0.933", "Ge 1.843 -2.562 -2.596", "Ge 1.580 -1.859 1.010", "O 1.897 1.754 1.991", "O -2.097 0.918 0.900", "O -0.258 0.928 2.886", "O 1.351 2.233 -0.459", "H -1.105 0.704 -1.795", "H -0.227 3.014 -0.107", "H -4.122 3.091 0.215", "H -2.440 -1.845 0.121", "H -2.264 -2.469 -2.249", "H -1.255 -3.903 -0.514", "H 3.346 -2.182 -2.743", "H 1.858 -4.062 -2.176", "H 1.299 -2.564 -4.055", "H 2.048 -3.346 1.015", "H 2.838 -1.060 1.475", "H 0.602 -1.764 2.220", "H 2.529 1.011 2.030", "H 1.748 1.964 0.996", "H -0.935 0.940 2.160", "H -2.396 0.004 0.749", "H -0.126 -0.015 3.087", "H 0.957 1.390 2.384", "H 1.166 1.344 -0.866", "H 2.005 2.668 -1.031"], "saddle 4": ["O 1.062 2.351 -0.649", "Si 1.125 2.440 0.999", "O 2.646 2.095 1.433", "O 0.685 3.912 1.540", "Ge -1.015 -1.114 -1.126", "Ge -1.928 -2.284 0.842", "Ge -2.079 -2.400 -2.940", "Ge -2.477 0.876 -1.095", "O 3.247 -0.487 0.751", "O 0.129 1.341 1.701", "O 1.231 -1.166 2.373", "O 1.904 -0.125 -1.503", "H 0.234 2.561 -1.110", "H 3.007 1.202 1.205", "H 1.085 4.705 1.152", "H -3.391 -2.771 0.649", "H -1.116 -3.548 1.230", "H -1.951 -1.386 2.107", "H -3.613 -2.591 -2.778", "H -1.494 -3.832 -3.080", "H -1.885 -1.737 -4.331", "H -2.024 1.963 -2.110", "H -3.984 0.634 -1.376", "H -2.437 1.594 0.288", "H 2.611 -0.887 1.405", "H 4.094 -0.946 0.854", "H -0.799 1.287 1.416", "H 1.407 -1.196 3.326", "H 1.697 0.834 -1.356", "H 0.758 -0.318 2.226", "H 2.471 -0.382 -0.713", "H 0.802 -0.625 -1.329"], "the products' complex": ["O -2.181 -0.474 1.750", "Si -1.335 -1.869 1.573", "O -1.605 -2.647 0.176", "O -1.947 -2.756 2.811", "Ge -0.223 1.348 -1.292", "Ge -1.830 3.073 -1.912", "Ge 0.948 2.007 0.739", "Ge 1.345 0.966 -3.119", "O 1.160 -0.229 3.819", "O 2.093 -1.648 -0.343", "O 0.277 -1.612 1.707", "O 0.060 -2.542 -1.919", "H 0.878 0.693 3.700", "H -1.003 0.043 -1.023", "H -1.684 -3.686 2.873", "H -2.863 3.302 -0.787", "H -2.599 2.689 -3.196", "H -1.104 4.409 -2.173", "H 2.161 1.096 1.018", "H 0.012 1.956 1.967", "H 1.465 3.456 0.597", "H 2.643 0.295 -2.620", "H 0.720 0.058 -4.201", "H 1.729 2.307 -3.780", "H -1.925 0.282 1.200", "H 0.740 -0.510 4.648", "H 0.866 -2.190 -1.461", "H 2.313 -0.728 -0.557", "H 1.487 -1.588 0.433", "H 0.606 -1.102 2.498", "H -0.213 -1.830 -2.518", "H -0.992 -2.571 -0.608"], "saddle 5": ["O -1.109 -0.740 -1.012", "Si 0.422 -0.914 -0.419", "O 0.682 -1.805 0.934", "O 1.552 0.177 -0.900", "Ge -0.447 1.283 1.546", "Ge 0.129 3.633 1.050", "Ge 0.358 1.191 3.880", "Ge -2.855 1.588 2.008", "O 0.870 -2.185 -1.506", "O -1.555 -0.417 -3.771", "O 0.664 -1.914 -3.987", "O 2.765 -3.804 -0.974", "H -1.650 -0.078 -0.552", "H 0.569 -1.340 1.777", "H 1.518 1.042 -0.463", "H -0.502 4.123 -0.283", "H -0.298 4.686 2.114", "H 1.660 3.838 0.870", "H -0.168 2.303 4.832", "H 1.908 1.277 3.972", "H -0.012 -0.150 4.576", "H -3.673 1.849 0.712", "H -3.230 2.755 2.967", "H -3.498 0.321 2.640", "H 0.793 -2.090 -2.552", "H 1.639 -2.824 -1.267", "H -1.483 -0.452 -2.791", "H -1.437 0.518 -4.000", "H -0.161 -1.362 -4.069", "H 0.465 -2.758 -4.423", "H 2.520 -4.403 -0.249", "H 3.561 -3.345 -0.660"]}, "run_times": ["search by a learned potential (OrbMol-v2) plus a model of solvation (32 atoms): 670 s on 32 vCPUs (AMD EPYC).", "convergence of saddles, with the descents to their ends, by B3LYP-D4 in C-PCM water, in PySCF, 8 runs (32 atoms): 798 to 2,879 s each on 16 vCPUs (AMD EPYC, Intel Xeon).", "relaxation of the lowest candidates by B3LYP-D4 in C-PCM water, in PySCF, 5 runs (32 atoms): 891 to 1,512 s each on 16 vCPUs (AMD EPYC, Intel Xeon).", "vibrations by B3LYP-D4 in C-PCM water, in PySCF, 10 runs (32 atoms): 1,100 to 3,129 s each on 32 vCPUs (AMD EPYC, Intel Xeon).", "def2-TZVPD single points in PySCF, in four functionals in SMD water, and in ωB97M-V also in C-PCM and a vacuum, 12 runs (32 atoms): 877 to 1,468 s each on 8 vCPUs (AMD EPYC, Intel Xeon).", "search by a learned potential (OrbMol-v2) plus a model of solvation, 3 runs (12 to 20 atoms): 23 to 287 s each on 16 vCPUs (AMD EPYC).", "relaxation of the lowest candidates by B3LYP-D4 in C-PCM water, in PySCF, 2 runs (14 to 20 atoms): 34 to 676 s each on 8 vCPUs (AMD EPYC, Intel Xeon).", "vibrations by B3LYP-D4 in C-PCM water, in PySCF, 2 runs (14 to 20 atoms): 192 to 898 s each on 16 vCPUs (AMD EPYC).", "relaxation of the lowest candidates by B3LYP-D4 in C-PCM water, in PySCF, 3 runs (3 to 12 atoms): 17 to 133 s each on 4 vCPUs (AMD EPYC).", "vibrations by B3LYP-D4 in C-PCM water, in PySCF, 3 runs (3 to 12 atoms): 7 to 235 s each on 4 vCPUs (AMD EPYC, Intel Xeon).", "search by a learned potential (OrbMol-v2) plus a model of solvation, 2 runs (3 to 9 atoms): 10 to 208 s each on 4 vCPUs (AMD EPYC).", "def2-TZVPD single points in PySCF, in four functionals in SMD water, and in ωB97M-V also in C-PCM and a vacuum, 5 runs (3 to 20 atoms): 18 to 750 s each on 4 vCPUs (AMD EPYC, Intel Xeon)."]}